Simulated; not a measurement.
{"formula": "C4H7N3O4S", "space_group": "P2_1/c", "property": "orbital make-up of the electronic states", "method": {"name": "r²SCAN+rVV10, with Löwdin's projections of the states", "program": "our DFT code", "known_error": "In our tests on 61 crystals, our DFT code and VASP agreed within 0.05 eV on a centre and 1 point on a share nine times in ten, but another choice of orbitals often changes a share by 10 to 60% of itself, and typically moves a centre by 0.1 eV, or by 0.3 for an early metal's d and 0.7 for a metal's p."}, "notes": ["Our DFT code projects the states on free atoms' orbitals, made orthogonal by Löwdin's method, and our own script averages over energy, so counts and shares are approximate.", "A shell's centre is the mean energy of the middle 80% of its filled states, over all its element's atoms, and its marks are the means around their 10% and 90% points. Its count includes its share of the bonds, so a formally empty shell has one too.", "Energies are from the valence-band top, and states are counted down to −12 eV. A shell may have gaps between its marks, so its centre is a mean and needn't be a level. Weight in a distant band can pull a mark far out, and the centre too.", "The shares of the highest filled and the lowest empty state are means over any states that are degenerate with them. Those within 0.3 eV can differ, since a flatter band nearby can outweigh that state.", "The rest of the states lies in shells that aren't named, such as most elements' outer s, or in no orbital, as between the atoms.", "The remaining notes are on the crystal's structure and ground state.", "In a crystal of molecules, the gap in r²SCAN+rVV10 was typically 35 to 45% narrower than by G₀W₀ in our tests."], "caution": "Some of these results are doubtful; see the notes after them.", "structure": {"cell": {"a": 7.963, "b": 5.025, "c": 18.677, "beta": 112.5}, "sites": [["C", "4e", 0.0409, 0.2124, 0.4226], ["C", "4e", 0.2013, 0.6648, 0.9081], ["C", "4e", 0.2749, 0.0474, 0.5286], ["C", "4e", 0.3084, 0.6579, 0.9854], ["H", "4e", 0.0073, 0.5085, 0.1809], ["H", "4e", 0.1168, 0.479, 0.5729], ["H", "4e", 0.1732, 0.6205, 0.6657], ["H", "4e", 0.212, 0.6898, 0.3674], ["H", "4e", 0.3557, 0.0668, 0.59], ["H", "4e", 0.4131, 0.8033, 0.0126], ["H", "4e", 0.4476, -0.0333, 0.2803], ["O", "4e", 0.1332, 0.104, 0.7731], ["O", "4e", 0.3218, 0.0205, 0.2767], ["O", "4e", 0.3508, 0.0681, 0.7124], ["O", "4e", 0.4575, 0.0829, 0.8536], ["N", "4e", 0.0711, 0.0198, 0.378], ["N", "4e", 0.0907, 0.6128, 0.6088], ["N", "4e", 0.1448, 0.2274, 0.4989], ["S", "4e", 0.3185, 0.1639, 0.7806]], "relaxed_in": "r²SCAN+rVV10", "starting_structure": "a measured one from the Crystallography Open Database"}, "values": {"filled_shells": {"C 2p": {"electrons_per_atom": 2.5, "centre_eV": -5.38, "lower_mark_eV": -9.5, "upper_mark_eV": -1.6}, "H 1s": {"electrons_per_atom": 0.5, "centre_eV": -6.85, "lower_mark_eV": -10.2, "upper_mark_eV": -3.8}, "O 2p": {"electrons_per_atom": 4.9, "centre_eV": -3.21, "lower_mark_eV": -7.5, "upper_mark_eV": -0.8}, "N 2p": {"electrons_per_atom": 3.7, "centre_eV": -5.14, "lower_mark_eV": -10.2, "upper_mark_eV": -0.7}, "S 3p": {"electrons_per_atom": 1.3, "centre_eV": -6.41, "lower_mark_eV": -9.1, "upper_mark_eV": -3.8}}, "shares_within_0.3_eV_of_the_valence_band_top_percent": {"N 2p": 61, "C 2p": 36, "O 2p": 2, "the rest": 1}, "shares_within_0.3_eV_of_the_conduction_band_bottom_percent": {"C 2p": 65, "N 2p": 30, "the rest": 4}, "shares_of_the_highest_filled_state_percent": {"N 2p": 59, "C 2p": 37, "O 2p": 3, "the rest": 1}, "shares_of_the_lowest_empty_state_percent": {"C 2p": 66, "N 2p": 29, "the rest": 4}}, "ground_state": {"method": "r²SCAN+rVV10", "program": "our DFT code", "energy_above_hull_meV_per_atom": 146, "magnetic_order": "none"}, "notes_on_the_results": {"notes": ["What a shell has below the lowest energy that is counted, as in the 2s bands of N, O and F, is left out, so its count can be short. That limit may run through a band here, so the marks and centres of H 1s and N 2p may depend on it.", "The remaining notes are on the crystal's structure and ground state.", "Its volume ends 7% smaller than in the measured structure from which it began. The calculation leaves out thermal and zero-point expansion."]}, "run_times": {"this_property": ["Our DFT code, r²SCAN+rVV10 single point with density of states (76 atoms, 60 k-points, 308-point k-mesh for the density of states): 3.4 min on 16 vCPUs (Intel Xeon)."]}}